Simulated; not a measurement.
{"formula": "Rb2LiBP2", "space_group": "C2/m", "property": "relaxed structure and formation energy", "method": {"name": "r²SCAN+rVV10", "program": "dft"}, "notes": ["A learned potential took the relaxation's first steps, and DFT finished it. No distortion of lower symmetry was looked for, except any that an order of spins or orbitals brings, so the crystal may be unstable against one.", "The hull is built from a list of measured and predicted phases of these elements, in the same method. Most of those were relaxed by a learned potential and then loosely by DFT, which in a few left the potential's cell as it was.", "A label such as Rb1 counts that element's sites, in the structure's order.", "Our list of phases has no other structure of this formula, so none was compared.", "The gap in r²SCAN+rVV10 is typically 20 to 30% too narrow, by our tests."], "structure": {"cell": {"a": 12.043, "b": 5.008, "c": 11.839, "beta": 117.98}, "sites": [["Rb", "4i", 0.0854, 0, 0.3965], ["Rb", "4i", 0.3358, 0, 0.8243], ["Li", "4i", 0.3327, 0, 0.1218], ["B", "2a", 0, 0, 0], ["B", "2d", 0, 0.5, 0.5], ["P", "4i", 0.1009, 0, 0.9288], ["P", "4i", 0.3571, 0, 0.3556]], "relaxed_in": "r²SCAN+rVV10", "before_relaxation": {"source": "a calculated one, made by putting other elements into a structure from the Materials Project or the Crystallography Open Database and relaxing it with the learned potential PET-OMat", "space_group": "C2/m", "cell": {"a": 12.351, "b": 5.055, "c": 12.041, "beta": 118.6}, "sites": [["Rb", "4i", 0.0836, 0, 0.3947], ["Rb", "4i", 0.3331, 0, 0.826], ["Li", "4i", 0.3329, 0, 0.1231], ["B", "2a", 0, 0, 0], ["B", "2d", 0, 0.5, 0.5], ["P", "4i", 0.1014, 0, 0.9332], ["P", "4i", 0.3585, 0, 0.3559]]}}, "values": {"formation_energy_eV_per_atom": -0.55, "energy_above_hull_meV_per_atom": 42, "cohesive_energy_eV_per_atom": 3.33, "band_gap_eV": 1.99, "gap_is_direct": false, "least_direct_gap_eV": 2.1, "density_g_per_cm3": 2.64, "volume_Å3_per_atom": 26.27, "magnetic_order": "none", "dimensions_of_bonding": 3, "is_polar": false, "nearest_neighbours_Å": {"B–P": 1.77, "Li–P": 2.64, "Rb–B": 3.16}, "neighbours": {"Rb1": "2 B at 3.16 Å, 6 P at 3.43 to 3.67 Å and 3 Rb (1 at 3.87 and 2 at 4.04 Å)", "Rb2": "2 B at 3.26 Å, 7 P at 3.40 to 3.78 Å, 4 Li (2 at 3.47, 1 at 3.54 and 1 at 3.74 Å) and 2 Rb at 4.04 Å", "Li": "4 P (1 at 2.64, 1 at 2.65 and 2 at 2.78 Å), 4 Rb (2 at 3.47, 1 at 3.54 and 1 at 3.74 Å) and 2 Li at 3.63 Å", "B1 and B2": "2 P at 1.77 Å (180° apart) and 4 Rb at 3.16 to 3.26 Å", "P1": "1 B at 1.77 Å, 3 Li (1 at 2.65 and 2 at 2.78 Å) and 4 Rb (1 at 3.43, 1 at 3.58 and 2 at 3.65 Å)", "P2": "1 B at 1.77 Å, 1 Li at 2.64 Å and 7 Rb at 3.40 to 3.67 Å"}, "lowest_mixture_of_other_formulas": [{"formula": "Rb3BP2", "space_group": "C2/c", "share_of_atoms": 0.667, "formation_energy_eV_per_atom": -0.542, "structure_is_from": "the Materials Project"}, {"formula": "Li3P", "space_group": "P6_3/mmc", "share_of_atoms": 0.222, "formation_energy_eV_per_atom": -0.792, "structure_is_from": "the Materials Project"}, {"formula": "BP", "space_group": "F-43m", "share_of_atoms": 0.111, "formation_energy_eV_per_atom": -0.495, "structure_is_from": "the Materials Project"}], "energy_above_that_mixture_meV_per_atom": 42}, "notes_on_the_results": {"notes": ["Through its 4 P, Li shares edges with 2 Li, and corners with 2 Li (Li–P–Li 129°). That count leaves out Rb and B.", "The formation energy is relative to bcc Rb, bcc Li, α-rhombohedral B and black P (measured enthalpies usually start from red P or else from white P, which lies higher).", "No moments survive from a start with parallel spins.", "The band gap is indirect, from the zone-boundary point k = (1, 0, 0) to the zone-boundary point k = (0.5, 0.5, −0.5). The least direct gap lies at the zone-boundary point k = (1, 0, 0). Here k is in the reciprocal axes of the conventional cell."], "on_the_method": {"known_error": "On compounds with a large volume per atom in our tests, it missed measured formation enthalpies by 0.06 eV per atom and volumes by 1.7% on average. Its competing phases and elements may have used any of our builds. Put on one zero, their energies agreed within 0.13 meV per atom in nine of ten, but about one magnetic run in fifty ended in another state."}}, "run_times": {"relaxation_and_ground_state": ["The learned potential PET-MAD, first guess at the structure, which DFT may not use (12 atoms): 11 s on 4 vCPUs (AMD EPYC).", "r²SCAN+rVV10 single point (12 atoms, 30 k-points, spin-polarised): 15 s on 4 vCPUs (Intel Xeon).", "r²SCAN+rVV10 single point (12 atoms, 128 k-points): 7 s on 16 vCPUs (Intel Xeon).", "r²SCAN+rVV10 relaxation (12 atoms, 30 k-points, 5 steps): 10 s on 16 vCPUs (Intel Xeon).", "r²SCAN+rVV10 single point with band energies (12 atoms, 40 k-points, bands at 77 k-points): 9 s on 16 vCPUs (Intel Xeon).", "r²SCAN+rVV10 single point with band energies (12 atoms, 40 k-points, bands at 12 k-points): 10 s on 4 vCPUs (Intel Xeon).", "Together these used 9.3 vCPU-minutes."]}}